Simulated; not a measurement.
{"formula": "Ca2MnSbO6", "space_group": "P-1", "property": "lattice thermal conductivity", "of": {"temperature_K": 600}, "method": {"name": "the phonons' Boltzmann equation with three-phonon, four-phonon and isotope scattering but none by spins, and wave-like tunnelling between branches, on forces from r²SCAN+U", "program": "The DFT code, phono3py 4.13 and FourPhonon 1.3, with our own scripts for the force constants", "known_error": "In our test of r²SCAN near 300 K on 7 crystals with such strongly damped phonons, it was typically a factor of 1.4 from the measured value, and mostly too low. None of those was a metal or a magnet, or held hydrogen."}, "notes": ["The crystal is taken as perfectly ordered, and any mixing of its elements on one kind of site, as in a solid solution, would usually lower the conductivity, and greatly if their masses differ widely.", "The conductivity is a mean over directions, for the perfect lattice as it is at 0 K, whether or not that survives to this temperature.", "The force constants were fitted to the forces in 70 randomly displaced supercells, with Born charges found by perturbation theory with PBEsol+U, on the crystal as relaxed in that, with a U of 3.9 eV on Mn.", "The forces are those of the ferromagnetic state that was calculated, at 0 K. Heat that the spins carry is left out, and so is their scattering of phonons. That scattering would lower the lattice's part, above all where the spins are disordered. In our test at 300 K, MnF₂, MnO and MnTe, and NiO and Fe₂O₃ with a U, came out at 0.7 to 1.4 times their measured conductivities, but Cr₂O₃ at 3.4 times.", "The strongest bonds set the cubic forces' share, which says little of a loosely held atom.", "The carriers' medians are weighted by the heat that each mode carries, and that of the free path needn't be the product of the other two. These medians follow whichever modes still carry the heat, so more scattering can raise them.", "Branches are counted from the lowest at each wavevector.", "The phonons' mesh has 315 wavevectors, and a listed mode's share of the heat is that of all its equivalent wavevectors together. The modes nearest Γ also stand for the longer waves that the mesh misses, so their shares, and those of the lowest frequencies, depend on the mesh. The four-phonon rates are sampled at random, so the lifetime and share of a mode that is scattered mostly that way can be far off.", "Tunnelling between branches is in the conductivity, and is left out of the shares of the heat and of the medians.", "An element's sites are numbered in the order in which the structure lists them.", "The heat capacity and the diffusivity too are the vibrations' alone.", "Wavevectors q are in the reciprocal axes of the conventional cell.", "The values leave out spin–orbit coupling.", "The remaining notes are on the crystal's structure and ground state.", "In our tests on oxides, the gap in r²SCAN with a U missed measured ones by 0.5 eV on average, and was about as often too wide as too narrow.", "r²SCAN+U can choose the wrong magnetic order, or give one to a crystal that really has none.", "With a U, an order of the d orbitals can distort a crystal far more than it really does."], "caution": "Some of these results are doubtful; see the notes after them.", "structure": {"cell": {"a": 5.502, "b": 5.645, "c": 7.571, "alpha": 89.55, "beta": 89.61, "gamma": 85.87}, "sites": [["Ca", "2i", 0.0019, 0.5518, 0.2499], ["Ca", "2i", 0.484, 0.0515, 0.2489], ["Mn", "1a", 0, 0, 0], ["Mn", "1h", 0.5, 0.5, 0.5], ["Sb", "1b", 0, 0, 0.5], ["Sb", "1e", 0.5, 0.5, 0], ["O", "2i", 0.0932, 0.0289, 0.7539], ["O", "2i", 0.1835, 0.2775, 0.451], ["O", "2i", 0.2188, 0.3148, 0.0437], ["O", "2i", 0.2967, 0.8024, 0.0467], ["O", "2i", 0.3032, 0.7926, 0.4496], ["O", "2i", 0.4086, 0.5342, 0.7453]], "relaxed_in": "r²SCAN+U (U = 1.7 eV on Mn)", "starting_structure": "a calculated one from the Alexandria database"}, "values": {"conductivity_W_per_m_K": 3.0, "conductivity_by_axis_W_per_m_K": {"a": 2.9, "b": 2.7, "c": 3.3}, "principal_conductivities_W_per_m_K": [2.3, 3.2, 3.4], "isotopically_pure_conductivity_W_per_m_K": 3.0, "conductivity_in_100_nm_grains_W_per_m_K": 2.6, "conductivity_by_axis_within_one_100_nm_grain_W_per_m_K": {"a": 2.5, "b": 2.3, "c": 2.9}, "frequency_below_which_heat_is_carried_in_100_nm_grains_cm-1": {"50%": 84, "90%": 351}, "percent_of_heat_by_the_lowest_three_branches_in_100_nm_grains": 68, "lattice_thermal_diffusivity_mm2_per_s": 0.91, "isochoric_heat_capacity_MJ_per_m3_K": 3.29, "heat_carriers": {"median_free_path_nm": 15, "median_speed_km_per_s": 3.7, "median_lifetime_ps": 3.4, "percent_of_heat_capacity_that_carries_half_the_heat": 0.46}, "frequency_below_which_heat_is_carried_cm-1": {"50%": 78, "90%": 303}, "percent_of_heat_by_frequency_cm-1": {"0 to 50": 25, "50 to 100": 44, "100 to 150": 11, "150 to 200": 4, "200 to 250": 4, "250 to 300": 2, "300 to 350": 2, "350 to 400": 2, "400 to 450": 1, "450 to 500": 1, "over 500": 5}, "percent_of_heat_by_branch": {"1": 21, "2": 27, "3": 26, "4": 3, "5": 1, "6": 1, "7 to 60": 22}, "modes_that_carry_the_most_heat": [{"branch": 3, "at": "q = (1/9, 0, 0)", "equivalent_wavevectors": 2, "frequency_cm-1": 48, "speed_km_per_s": 7.2, "lifetime_ps": 11, "percent_of_heat": 4.4}, {"branch": 3, "at": "q = (0, 1/7, 0)", "equivalent_wavevectors": 2, "frequency_cm-1": 60, "speed_km_per_s": 7.0, "lifetime_ps": 7.5, "percent_of_heat": 3.8}, {"branch": 3, "at": "q = (0, 0, 1/5)", "equivalent_wavevectors": 2, "frequency_cm-1": 67, "speed_km_per_s": 7.4, "lifetime_ps": 5.8, "percent_of_heat": 3.5}, {"branch": 2, "at": "q = (0, 1/7, 0)", "equivalent_wavevectors": 2, "frequency_cm-1": 38, "speed_km_per_s": 4.5, "lifetime_ps": 12, "percent_of_heat": 2.5}, {"branch": 2, "at": "q = (1/9, 0, 0)", "equivalent_wavevectors": 2, "frequency_cm-1": 28, "speed_km_per_s": 4.1, "lifetime_ps": 19, "percent_of_heat": 2.4}, {"branch": 2, "at": "q = (0, 0, 1/5)", "equivalent_wavevectors": 2, "frequency_cm-1": 39, "speed_km_per_s": 4.3, "lifetime_ps": 10, "percent_of_heat": 2.1}, {"branch": 1, "at": "q = (0, 0, 1/5)", "equivalent_wavevectors": 2, "frequency_cm-1": 36, "speed_km_per_s": 4.0, "lifetime_ps": 12, "percent_of_heat": 2.1}, {"branch": 3, "at": "q = (0, 1/7, 1/5)", "equivalent_wavevectors": 2, "frequency_cm-1": 89, "speed_km_per_s": 7.0, "lifetime_ps": 4.2, "percent_of_heat": 1.8}], "heat_capacity_weighted_anharmonic_linewidth_percent_of_frequency": 4.7, "cubic_forces_at_classical_thermal_displacements_percent_of_harmonic": 21, "four_phonon_percent_of_heat_carrying_phonons_scattering": 17, "tunnelling_percent_of_conductivity": 29}, "ground_state": {"method": "r²SCAN+U", "program": "dft", "energy_above_hull_meV_per_atom": 1, "magnetic_order": "ferromagnetic", "kind_of_order_is_decided_in_this_method": false}, "notes_on_the_results": {"notes": ["The direction of the lowest principal value lies 38° from b.", "The conductivity would be 18% higher without four-phonon scattering, and unchanged in the relaxation-time approximation.", "Our own correction for the longest sound waves, which phono3py's mesh samples poorly, gives 13% of the conductivity.", "The grains' walls are taken to scatter every phonon. The conductivity in grains includes 0.85 W/(m K) of tunnelling, which was calculated again with the walls' scattering added to the modes' widths. The values by axis within one grain include tunnelling.", "Tunnelling isn't calculated again for the mean values without four-phonon scattering and with one isotope of each element, but is held at 0.85 W/(m K).", "By the fitted force constants, the lowest optical mode at Γ is 107 cm⁻¹, with 42% of its kinetic energy on Sb (25% on Sb1 and 17% on Sb2), 29% on O (13% on O5) and 26% on Ca (16% on Ca2); and the lowest mode of the waves that double the cell, at q = (0, 0, 1/2), is 83 cm⁻¹, moving the atoms mostly along a, with 42% of its kinetic energy on Sb (42% on Sb1), 30% on O (12% on O5 and 10% on O2) and 21% on Ca (17% on Ca2). A mode can be low because its atoms are heavy, so these shares needn't show which atom is held most loosely.", "At 600 K its phonons are strongly damped. Heat then also shifts their frequencies, which is left out, and can change the value by a third or more.", "A separate calculation of its harmonic spectrum, by frozen waves, found no imaginary mode at its own wavevectors.", "The remaining notes are on the crystal's structure and ground state.", "The crystal's relaxation began in space group P2_1/c with 20 atoms in the primitive cell, and didn't keep that symmetry.", "The magnetic order is undecided, since an order that lay near or below parallel spins in rougher runs has no final run on this structure.", "The gap depends on the magnetic order: on the k-points of the final runs in r²SCAN+U, an order with opposed spins at +1.0 meV per Mn has a gap about 0.5 eV wider than the given order's."]}, "run_times": {"this_property": ["Drawing of randomly displaced supercells: 6 s on 4 vCPUs (Intel Xeon).", "r²SCAN+U single point, 74 runs (spin-polarised): from 37 s (120 atoms, 6 k-points) to 5.6 min (160 atoms, 6 k-points) on 16 vCPUs, summing to 2.3 h.", "PBEsol+U single point, 4 runs (spin-polarised): from 9 s (40 atoms, 3×3×3 k-mesh) to 36 s (40 atoms, 90 k-points) on 16 vCPUs, summing to 76 s.", "PBEsol+U search for the lowest filling of the orbitals (40 atoms, 8 k-points, spin-polarised, light settings): 2.0 min on 4 vCPUs (Intel Xeon).", "PBEsol+U relaxation (40 atoms, 3×3×3 k-mesh, spin-polarised, 6 steps): 71 s on 16 vCPUs (Intel Xeon).", "PBEsol+U single point with band energies, 2 runs (20 atoms, 168 k-points, spin-polarised): 22 s (bands at 156 k-points) and 23 s (bands at 22 k-points) on 16 vCPUs.", "PBEsol+U DFPT permittivity and Born charges with their ground state (20 atoms, 96 k-points, further k-points of its own for the field's response, spin-polarised): 2.3 min on 16 vCPUs (Intel Xeon).", "phono3py and FourPhonon, phonon Boltzmann transport with three-phonon scattering and randomly sampled four-phonon processes, after a fit of force constants to given forces (20 atoms, 315 three-phonon q-points): 14 min on 16 vCPUs (Intel Xeon).", "Together these used 43 vCPU-hours."]}}